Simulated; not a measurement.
{"formula": "MgAl2Te2Se2", "space_group": "C2", "property": "Raman spectrum", "method": {"name": "harmonic modes at Γ, from force constants by displacements in r²SCAN+rVV10, and Born charges and Raman tensors by perturbation theory in r²SCAN, with Placzek's formula for a powder's areas at 532 nm and 300 K, off resonance", "program": "The DFT code, with our own scripts for the modes, their symmetries and their areas", "known_error": "In our tests on 40 insulators, half of 110 measured Raman lines were met within 1.4%, and nine in ten within 7%; the line of largest area was the one that is measured strongest in 8 of 10 crystals (whose spectra we took from memory), and no efficiency was set against a measured one."}, "notes": ["Strongest means of largest area. Widths aren't calculated, and a narrow line may stand taller.", "Only a few kinds of bond are examined in naming a mode's motion, so it may also stretch others.", "Stability away from Γ wasn't calculated.", "The values leave out spin–orbit coupling.", "The remaining notes are on the crystal's structure and ground state.", "The gap in r²SCAN+rVV10 is typically 20 to 30% too narrow, by our tests.", "With spin–orbit coupling a gap in r²SCAN+rVV10 is usually too narrow, so it needn't be nearer the real one than the gap without."], "caution": "Some of these results are doubtful; see the notes after them.", "values": {"lines_allowed_by_symmetry": 18, "strongest_line_cm-1": 105, "strongest_line_percent_of_area": 47, "strongest_line_efficiency_1e-9_per_cm_per_sr": 1500, "total_efficiency_1e-9_per_cm_per_sr": 3200, "lines": [{"frequency_cm-1": 64, "symmetry": "B", "area_percent_of_strongest": 14, "kinetic_energy_and_motion": "Te 63%, Se 24%"}, {"frequency_cm-1": 79, "symmetry": "B", "area_percent_of_strongest": 10, "kinetic_energy_and_motion": "Se 62%, Te 28%"}, {"frequency_cm-1": 94, "symmetry": "A", "area_percent_of_strongest": 18, "kinetic_energy_and_motion": "Te 70%"}, {"frequency_cm-1": 102, "symmetry": "B", "area_percent_of_strongest": 6, "kinetic_energy_and_motion": "Te 63%, Se 22%"}, {"frequency_cm-1": 105, "symmetry": "A", "area_percent_of_strongest": 100, "kinetic_energy_and_motion": "Te 84%"}, {"frequency_cm-1": 115, "symmetry": "B", "area_percent_of_strongest": 3, "kinetic_energy_and_motion": "Se 72%, Al 18%"}, {"frequency_cm-1": 123, "symmetry": "A", "area_percent_of_strongest": 39, "kinetic_energy_and_motion": "Se 84%"}, {"frequency_cm-1": 157, "symmetry": "A", "area_percent_of_strongest": 13, "kinetic_energy_and_motion": "Se 67%, Te 26%"}, {"frequency_cm-1": 179, "symmetry": "A", "area_percent_of_strongest": 3, "kinetic_energy_and_motion": "Se 56%, Te 40%"}, {"frequency_cm-1": 237, "symmetry": "B", "area_percent_of_strongest": "<1", "kinetic_energy_and_motion": "Mg 84%"}, {"frequency_cm-1": 254, "symmetry": "A", "area_percent_of_strongest": 2, "kinetic_energy_and_motion": "Mg 69%, Se 20%"}, {"frequency_cm-1": 268, "symmetry": "B", "area_percent_of_strongest": "<1", "kinetic_energy_and_motion": "Mg 81%, Se 15%"}, {"frequency_cm-1": 295, "symmetry": "A", "area_percent_of_strongest": 1, "kinetic_energy_and_motion": "Al 75%, Se 17%; stretches Al–Se"}, {"frequency_cm-1": 304, "symmetry": "B", "area_percent_of_strongest": "<1", "kinetic_energy_and_motion": "Al 85%"}, {"frequency_cm-1": 323, "symmetry": "B", "area_percent_of_strongest": "<1", "kinetic_energy_and_motion": "Al 79%, Se 18%; stretches Al–Se"}, {"frequency_cm-1": 343, "symmetry": "B", "area_percent_of_strongest": "<1", "kinetic_energy_and_motion": "Al 89%"}, {"frequency_cm-1": 351, "symmetry": "A", "area_percent_of_strongest": 2, "kinetic_energy_and_motion": "Al 87%; stretches Al–Se"}, {"frequency_cm-1": 361, "symmetry": "B", "area_percent_of_strongest": "<1", "kinetic_energy_and_motion": "Al 86%; stretches Al–Se"}], "optical_modes_by_where_symmetry_allows_them": {"Raman and infrared": "8A + 10B"}, "mean_electronic_permittivity": 5.69}, "structure": {"cell": {"a": 8.35, "b": 11.125, "c": 5.927, "beta": 133.2}, "sites": [["Mg", "2a", 0, 0, 0], ["Al", "2a", 0, 0.4936, 0], ["Al", "2b", 0, 0.7287, 0.5], ["Te", "4c", 0.2256, 0.3515, 0.4817], ["Se", "4c", 0.2258, 0.6212, 0.984]], "relaxed_in": "r²SCAN+rVV10", "starting_structure": "a calculated one from the Open Quantum Materials Database"}, "ground_state": {"method": "r²SCAN+rVV10", "program": "dft", "energy_above_hull_meV_per_atom": 14, "magnetic_order": "none"}, "notes_on_the_results": {"notes": ["In the vibration at 105 cm⁻¹, with the largest move of an atom taken as 0.1 Å, the first-order changes of length include +0.03 Å for Al–Te (2.61 Å long) and +0.03 Å for Mg–Te (2.79 Å long).", "With a least direct gap of only 2.43 eV in r²SCAN+rVV10, the Raman strengths are rough, and in our test a gap of 1.2 eV gave ZnO the wrong strongest line. They grow fast as a gap narrows, so any error in the gap shows in them, and a laser of 2.33 eV that is near the real gap, or above it, gives other strengths, by resonance.", "Polar modes are given at their transverse frequencies, with only the Raman area that is scattered within about 15 cm⁻¹ of those. Their longitudinal and oblique waves scatter at other frequencies, up to 379 cm⁻¹, and are left out of the lines, the total and the shares."]}, "run_times": {"this_property": ["r²SCAN+rVV10 finite-difference Γ-point phonons with their ground state (7 atoms, 75 k-points): 55 s on 16 vCPUs (AMD EPYC).", "r²SCAN DFPT permittivity and Born charges with their ground state (7 atoms, 75 k-points, further k-points of its own for the field's response): 32 s on 16 vCPUs (AMD EPYC).", "r²SCAN DFPT Raman tensors and χ⁽²⁾ with their ground state (7 atoms, 4×4×4 k-mesh, 392-point k-mesh for the density and further k-points of its own for the field's response): 2.4 min on 16 vCPUs (AMD EPYC).", "Together these used 61 vCPU-minutes."]}}